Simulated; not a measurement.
{"formula": "Ni3PtSi4", "space_group": "P2_1/m", "property": "lattice thermal conductivity", "of": {"temperature_K": 300}, "method": {"name": "the phonons' Boltzmann equation with three-phonon, four-phonon and isotope scattering but none by electrons, and wave-like tunnelling between branches, on forces from r²SCAN", "program": "The DFT code, phono3py 4.13 and FourPhonon 1.3, with our own scripts for the force constants", "known_error": "In our test on six metals, against the lattice's part in published calculations that have the electrons' scattering, three came within 15% and three were about 2 to 4 times too high, and four carbides and nitrides that we checked for their high values were 4 to 9 times too high."}, "notes": ["The conductivity is the ordered model's. Scattering by disorder is left out, so the disordered alloy's may be several times lower, above all where it mixes unlike masses.", "The conductivity is a mean over directions, for the perfect lattice as it is at 0 K, whether or not that survives to this temperature.", "The force constants were fitted to the forces in 86 randomly displaced supercells, without the long-range forces of Born charges, which need a gap.", "In r²SCAN the crystal has no gap, or one of under 0.1 eV. Heat that electrons carry, which is most of a good metal's, is left out, and so is their scattering of phonons. In our test, InAs, InSb and black phosphorus, whose calculated gaps are under 0.1 eV, came within 13% of their measured conductivities. Cu, TiC and θ-TaN came within 15% of the lattice's part in published calculations that have that scattering, but W was 4 times as high. Al was about 2 to 3.5 times as high as published even without it. TiN, HfN, TaC and NbC, which were checked for their high values, were 4 to 9 times as high as published lattice parts.", "The strongest bonds set the cubic forces' share, which says little of a loosely held atom.", "The carriers' medians are weighted by the heat that each mode carries, and that of the free path needn't be the product of the other two. These medians follow whichever modes still carry the heat, so more scattering can raise them.", "Branches are counted from the lowest at each wavevector.", "The phonons' mesh has 585 wavevectors, and a listed mode's share of the heat is that of all its equivalent wavevectors together. The modes nearest Γ also stand for the longer waves that the mesh misses, so their shares, and those of the lowest frequencies, depend on the mesh.", "Tunnelling between branches is in the conductivity, and is left out of the shares of the heat and of the medians. Tunnelling isn't calculated again for any figure in grains, with one isotope or without four-phonon scattering.", "The grains' walls are taken to scatter every phonon.", "The heat capacity and the diffusivity too are the vibrations' alone.", "The supercells' electrons are smeared by 0.2 eV, which weakens any anomaly that comes from the Fermi surface.", "Wavevectors q are in the reciprocal axes of the conventional cell.", "The values leave out spin–orbit coupling."], "caution": "Some of these results are doubtful; see the notes after them.", "values": {"conductivity_W_per_m_K": 5.1, "conductivity_by_axis_W_per_m_K": {"a": 4.9, "b": 5.7, "c": 4.8}, "isotopically_pure_conductivity_W_per_m_K": 5.2, "conductivity_in_100_nm_grains_W_per_m_K": 3.1, "lattice_thermal_diffusivity_mm2_per_s": 1.8, "isochoric_heat_capacity_MJ_per_m3_K": 2.87, "heat_carriers": {"median_free_path_nm": 53, "median_speed_km_per_s": 3.0, "median_lifetime_ps": 16, "percent_of_heat_capacity_that_carries_half_the_heat": 0.44}, "frequency_below_which_heat_is_carried_cm-1": {"50%": 56, "90%": 130}, "percent_of_heat_by_frequency_cm-1": {"0 to 40": 27, "40 to 60": 30, "60 to 80": 18, "80 to 100": 11, "100 to 120": 4, "120 to 140": 3, "140 to 160": 2, "160 to 180": 1, "over 180": 5}, "percent_of_heat_by_branch": {"1": 27, "2": 21, "3": 28, "4": 6, "5": 5, "6": 1, "7 to 48": 13}, "modes_that_carry_the_most_heat": [{"branch": 3, "at": "q = (0, 0, 1/5)", "equivalent_wavevectors": 2, "frequency_cm-1": 34, "speed_km_per_s": 5.6, "lifetime_ps": 80, "percent_of_heat": 5.2}, {"branch": 3, "at": "q = (0, 1/13, 0)", "equivalent_wavevectors": 2, "frequency_cm-1": 41, "speed_km_per_s": 5.1, "lifetime_ps": 55, "percent_of_heat": 4.2}, {"branch": 3, "at": "q = (1/9, 0, 0)", "equivalent_wavevectors": 2, "frequency_cm-1": 42, "speed_km_per_s": 5.8, "lifetime_ps": 40, "percent_of_heat": 3.6}, {"branch": 3, "at": "q = (0, 1/13, 1/5)", "equivalent_wavevectors": 4, "frequency_cm-1": 56, "speed_km_per_s": 5.0, "lifetime_ps": 22, "percent_of_heat": 2.5}, {"branch": 1, "at": "q = (0, 1/13, 1/5)", "equivalent_wavevectors": 4, "frequency_cm-1": 27, "speed_km_per_s": 2.8, "lifetime_ps": 65, "percent_of_heat": 2.3}, {"branch": 2, "at": "q = (0, 0, 1/5)", "equivalent_wavevectors": 2, "frequency_cm-1": 24, "speed_km_per_s": 4.0, "lifetime_ps": 64, "percent_of_heat": 2.1}, {"branch": 2, "at": "q = (1/9, 0, 0)", "equivalent_wavevectors": 2, "frequency_cm-1": 28, "speed_km_per_s": 3.9, "lifetime_ps": 46, "percent_of_heat": 1.9}, {"branch": 3, "at": "q = (1/9, 1/13, 0)", "equivalent_wavevectors": 4, "frequency_cm-1": 63, "speed_km_per_s": 5.1, "lifetime_ps": 15, "percent_of_heat": 1.8}], "heat_capacity_weighted_anharmonic_linewidth_percent_of_frequency": 1.3, "cubic_forces_at_classical_thermal_displacements_percent_of_harmonic": 18, "four_phonon_percent_of_heat_carrying_phonons_scattering": 3, "tunnelling_percent_of_conductivity": 3}, "structure": {"cell": {"a": 5.217, "b": 3.423, "c": 11.401, "beta": 90.28}, "sites": [["Ni", "2e", 0.0028, 0.25, 0.3506], ["Ni", "2e", 0.5063, 0.25, 0.9011], ["Ni", "2e", 0.5065, 0.25, 0.4096], ["Pt", "2e", 0.0048, 0.25, 0.8423], ["Si", "2e", 0.1781, 0.25, 0.5401], ["Si", "2e", 0.2009, 0.25, 0.0415], ["Si", "2e", 0.6632, 0.25, 0.219], ["Si", "2e", 0.676, 0.25, 0.6957]], "relaxed_in": "r²SCAN", "starting_structure": "an ordered model of a disordered alloy, made by putting other elements into a structure from the Materials Project or the Crystallography Open Database and relaxing it with the learned potential PET-OMat"}, "ground_state": {"method": "r²SCAN", "program": "dft", "energy_above_hull_meV_per_atom": 6, "magnetic_order": "none"}, "notes_on_the_results": {"notes": ["Its phonons live so long that scattering by electrons, which is left out, may well dominate. So the conductivity may be several times too high, and fall too fast with temperature.", "The conductivity would be 3% higher without four-phonon scattering, and unchanged in the relaxation-time approximation.", "Our own correction for the longest sound waves, which phono3py's mesh samples poorly, gives 16% of the conductivity.", "A separate calculation of its harmonic spectrum, by frozen waves, found no imaginary mode at its own wavevectors."]}, "run_times": {"this_property": ["Drawing of randomly displaced supercells: 2 s on 4 vCPUs (AMD EPYC).", "r²SCAN single point, 90 runs: from 17 s (48 atoms, 24 k-points) to 2.1 min (80 atoms, 48 k-points) on 16 vCPUs, summing to 67 min.", "phono3py and FourPhonon, phonon Boltzmann transport with three-phonon scattering and randomly sampled four-phonon processes, after a fit of force constants to given forces (16 atoms, 585 three-phonon q-points): 7.0 min on 16 vCPUs (Intel Xeon).", "Together these used 20 vCPU-hours."]}}